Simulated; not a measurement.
{"formula": "Cd4TeSe3", "space_group": "R3m", "property": "electronic permittivity and Born charges", "method": {"name": "HSE06 perturbation theory, with the ions held, on the structure from r²SCAN+rVV10", "program": "dft", "known_error": "In our tests of HSE06 on 19 crystals without moments, the electronic permittivity was typically 2% from the measured one, and at worst 35% too low."}, "notes": ["The structure's stability wasn't tested in HSE06.", "The remaining notes are on the crystal's structure and ground state.", "The ground state's two gaps alone don't show whether spin–orbit coupling has inverted the bands.", "With spin–orbit coupling a gap in r²SCAN+rVV10 is usually too narrow, unless the bands are inverted, so it needn't be nearer the real one than the gap without."], "caution": "Some of these results are doubtful; see the notes after them.", "values": {"electronic_permittivity": null, "refractive_index": null, "principal_refractive_indices": null, "birefringence": null, "reflectance_below_the_gap": null, "electronic_polarisability_Å3_per_formula_unit": null, "electronic_permittivity_tensor": null, "born_charges_e": null}, "structure": {"cell": {"a": 4.388, "c": 42.991}, "sites": [["Cd", "3a", 0, 0, 0], ["Cd", "3a", 0, 0, 0.2419], ["Cd", "3a", 0, 0, 0.4943], ["Cd", "3a", 0, 0, 0.747], ["Te", "3a", 0, 0, 0.3074], ["Se", "3a", 0, 0, 0.0612], ["Se", "3a", 0, 0, 0.5559], ["Se", "3a", 0, 0, 0.8085]], "relaxed_in": "r²SCAN+rVV10", "starting_structure": "a calculated one from the Alexandria database"}, "ground_state": {"method": "r²SCAN+rVV10", "program": "dft", "energy_above_hull_meV_per_atom": 14, "magnetic_order": "none"}, "notes_on_the_results": {"notes": ["The numbers that follow are only as calculated, and are too unsure to count as results. The response to a field didn't converge with the k-points of our usual mesh, and no finer one was run.", "Electronic permittivity ε∞, with the ions held: 6.27 in the plane of a and b and 6.15 along c, with a mean of 6.23. Well below the gap and above the vibrations, the mean gives a refractive index of 2.496, and the birefringence is 0.024, with the lower index for a field along c.", "Born charges in e, as means over directions, with their range over an element's sites: Cd +2.11 to +2.30, Te −2.00, Se −2.31 to −2.30.", "Where the gap without exact exchange is narrow or closed, as it is here, HSE06's electronic permittivity can be far off.", "Spin–orbit coupling more than halves the gap in r²SCAN+rVV10, so these values, which leave it out, may be far off.", "The remaining notes are on the crystal's structure and ground state.", "Another structure of this formula, one from the Materials Project in space group Pmm2, lies 6 meV per atom below the crystal.", "In r²SCAN+rVV10, a gap as narrow as this crystal's is often half the real one, or less."]}, "run_times": {"this_property": ["HSE06 single point (8 atoms, 49 k-points): 26 s on 16 vCPUs (AMD EPYC).", "HSE06 DFPT permittivity and Born charges with their ground state (8 atoms, 49 k-points): 8.3 min on 32 vCPUs (AMD EPYC).", "Together these used 4.5 vCPU-hours."]}}